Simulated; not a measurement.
{"formula": "LiBa4Np3O12", "space_group": "R-3", "property": "magnetic ordering temperature, exchange couplings and magnons", "method": {"name": "r²SCAN+U (U = 1 eV on Np) fit to collinear orders' energies, with a classical Monte Carlo", "program": "The DFT code and UppASD 6.0.2", "known_error": "Our tests had too few crystals with such spins to give its error."}, "notes": ["These values belong to the calculated collinear order, which may well not be the real one, and another order would have others.", "The couplings are from the energies of collinear orders, with the relaxed crystal held. 19 runs were made, in cells of up to 40 atoms. The k-meshes have 18 to 27 points.", "The Curie–Weiss temperature is much rougher than an ordering temperature, and can have the wrong sign where couplings compete.", "With the same couplings, quantum spins S would have mean-field and Curie–Weiss temperatures (S + 1)/S times as large as these classical ones.", "With a U the couplings and magnons may still be too strong. Classical spins order too low, which can hide that in the temperature.", "The remaining notes are on the crystal's structure and ground state.", "The ground state's moments on neptunium are the spins alone, without the orbital moments that spin–orbit coupling brings. The real moments on neptunium, and their order, may be quite different, or they may vanish.", "An order of f orbitals can distort a crystal far more here than it really does.", "With spin–orbit coupling a gap in r²SCAN+U is usually too narrow, so it needn't be nearer the real one than the gap without.", "r²SCAN+U can choose the wrong magnetic order, or give one to a crystal that really has none."], "caution": "Some of these results are doubtful; see the notes after them.", "structure": {"cell": {"a": 12.252, "c": 7.561}, "sites": [["Li", "3a", 0, 0, 0], ["Ba", "3b", 0, 0, 0.5], ["Ba", "9d", 0.5, 0, 0.5], ["Np", "9e", 0.5, 0, 0], ["O", "18f", 0.02, 0.2587, 0.539], ["O", "18f", 0.0684, 0.179, 0.1832]], "relaxed_in": "r²SCAN+U (U = 1 eV on Np)", "starting_structure": "a calculated one from the Alexandria database"}, "values": {"curie_temperature_K": null}, "ground_state": {"method": "r²SCAN+U", "program": "dft", "energy_above_hull_meV_per_atom": 6, "magnetic_order": "ferromagnetic", "kind_of_order_is_decided_in_this_method": false}, "notes_on_the_results": {"notes": ["Because of the f moments of Np, none of the figures below is given as a value.", "They are fitted to E = −Σ J e·e over pairs of unit vectors, so a positive J favours parallel spins. There are 10 couplings, out to 8.7 Å, which take in those of longer bonds. Of the couplings, 2 are too small to tell from none, and taken as none. The fit misses the energies by 0.01 meV per spin, where those energies span 2.9 meV per spin. The spins are Np 2.0 μB, by the orders' net moments. Spin–orbit coupling is left out, and the functional describes the f moments of Np badly, so what follows may be far from the truth.", "The chief couplings in meV, each with the first atom's number of such neighbours: Np–Np +0.74 (4 at 4.34 Å), −0.12 (4 at 6.13 Å), −0.11 (4 at 6.16 Å), −0.02 (4 at 7.51 Å), −0.01 (2 at 7.56 Å), +0.04 (2 at 8.69 Å), +0.03 (2 at 8.69 Å).", "All of one atom's couplings add up to: Np +2.07 meV.", "Cooled in UppASD, the model ends in a spiral or canted state, 0.06 meV per spin below this order. That gain is 5.4% of the cooled state's energy. In that state the Np–Np pairs at 4.34 Å that are parallel in this order have a mean cosine of +0.50, and the Np–Np pairs at 6.13 Å that are parallel in this order have a mean cosine of −0.50.", "In a classical Monte Carlo (UppASD) the cooled state orders at 3.3 K, against 8.5 K in mean field. That state isn't the collinear order that was calculated. The Curie–Weiss temperature is +8.0 K for these classical spins.", "The remaining notes are on the crystal's structure and ground state.", "The crystal's relaxation began in space group Im-3m with 20 atoms in the primitive cell, and didn't keep that symmetry.", "The magnetic order is undecided, since the lowest states are too close to rank with confidence.", "The gap depends on the order: in r²SCAN+U and on the same k-points, another state, with opposed spins and no net moment, has a gap that is 0.18 eV wider."]}, "run_times": {"this_property": ["r²SCAN+U single point, 18 runs (spin-polarised): from 34 s (40 atoms, 3×3×3 k-mesh) to 3.5 min (40 atoms, 18 k-points) on 16 vCPUs, summing to 35 min.", "r²SCAN+U single point (20 atoms, 3×3×3 k-mesh, spin-polarised): 38 s on 4 vCPUs (Intel Xeon).", "UppASD, classical Heisenberg Monte Carlo temperature scan with the model's ground state (3 spins and 33 couplings per cell, supercells of some thousands of spins): 23 s on 16 vCPUs (Intel Xeon).", "Together these used 9.5 vCPU-hours."]}}